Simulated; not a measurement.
{"formula": "SrRuO3", "space_group": "Cm", "property": "altermagnetism and spin splitting", "method": {"name": "r²SCAN", "program": "dft", "known_error": "Its classing of a given order agreed with a second analysis for all 137 antiferromagnets in our tests, so it is as sure as the calculated order and structure."}, "notes": ["The remaining notes are on the crystal's structure and ground state.", "r²SCAN can choose the wrong magnetic order, or give one to a crystal that really has none."], "caution": "The crystal's structure or ground state is in some doubt; see the notes after the results.", "values": {"is_altermagnet": false, "largest_spin_moment_within_a_sphere_μB": 0.91}, "measured": ["Measured on SrRuO3 (Pnma): ordered moment 1.4 μB (for Ru, neutron powder diffraction).", "Measured on SrRuO3 (perovskite, Pnma): ordered moment 1.4 μB (for Ru, neutron diffraction).", "Measured on SrRuO3 (Pnma): ordered moment 1.4 μB (for Ru, at a low temperature, by neutron diffraction, on a powder)."], "structure": {"cell": {"a": 9.698, "b": 5.607, "c": 7.668, "beta": 113.41}, "sites": [["Sr", "2a", 0, 0, 0], ["Sr", "2a", 0.1979, 0, 0.6389], ["Sr", "2a", 0.42, 0, 0.2804], ["Ru", "2a", 0.5797, 0, 0.7977], ["Ru", "2a", 0.7222, 0, 0.1471], ["Ru", "2a", 0.8164, 0, 0.4994], ["O", "2a", 0.5025, 0, 0.004], ["O", "2a", 0.6497, 0, 0.5942], ["O", "2a", 0.9411, 0, 0.3426], ["O", "4b", 0.1999, 0.2475, 0.3148], ["O", "4b", 0.2358, 0.2629, 0.9587], ["O", "4b", 0.4316, 0.2573, 0.6811]], "relaxed_in": "r²SCAN", "starting_structure": "a calculated one from the Open Quantum Materials Database"}, "ground_state": {"method": "r²SCAN", "program": "dft", "energy_above_hull_meV_per_atom": 51, "magnetic_order": "antiferromagnetic"}, "notes_on_the_results": {"notes": ["In the calculated order, spins are opposed in all of the Ru1–Ru2 pairs at 2.48 Å and in none of the Ru2–Ru3 pairs at 2.48 Å. An element's sites are numbered as they come in the structure. The real crystal's pattern can be another.", "It isn't an altermagnet, since a translation takes one spin's atoms to the other's, which makes the two spins' bands the same at every k-point. None of the orders that were searched is one.", "The remaining notes are on the crystal's structure and ground state.", "The crystal's relaxation began in space group R-3m with 15 atoms in the primitive cell, and didn't keep that symmetry.", "The crystal lies 51 meV per atom above another structure of this formula, one from the Materials Project in space group Pnma.", "Against the structure on which the magnetic orders were first compared, the lowest one's relaxation strains the crystal by up to 2.0% and shifts atoms by up to 0.52 Å.", "Without a U, the gap in r²SCAN of a compound with moments on an open d shell can be several times too narrow.", "The ground state leaves out spin–orbit coupling, which is strong on Ru, and can change or remove the moments, and with them the order and any gap."]}}